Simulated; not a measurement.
{"formula": "Ce2Ni5B4", "space_group": "C2/m", "property": "altermagnetism and spin splitting", "method": {"name": "r²SCAN", "program": "dft", "known_error": "Its classing of a given order agreed with a second analysis for all 137 antiferromagnets in our tests, so it is as sure as the calculated order and structure."}, "notes": ["The remaining notes are on the crystal's structure and ground state.", "r²SCAN leaves the 4f electron of trivalent Ce at the Fermi level, which can make an insulator a metal. A partly filled 4f shell has several states in r²SCAN, and a calculation can end in one that is up to 0.1 eV per atom above the lowest.", "r²SCAN can give a metal moments that are too large, or that the real one lacks, and can choose the wrong order."], "values": {"is_altermagnet": false, "largest_spin_moment_within_a_sphere_μB": 0.64}, "structure": {"cell": {"a": 9.653, "b": 5.097, "c": 6.603, "beta": 124.32}, "sites": [["Ce", "4i", 0.268, 0, 0.8472], ["Ni", "2a", 0, 0, 0], ["Ni", "8j", 0.0789, 0.2552, 0.374], ["B", "4i", 0.2217, 0, 0.334], ["B", "4i", 0.4037, 0, 0.3571]], "relaxed_in": "r²SCAN", "starting_structure": "a calculated one from the Materials Project"}, "ground_state": {"method": "r²SCAN", "program": "dft", "energy_above_hull_meV_per_atom": 14, "magnetic_order": "antiferromagnetic"}, "notes_on_the_results": {"notes": ["In the calculated order, spins are parallel out to 3.39 Å, and opposed in all of the Ce–Ce pairs at 3.73 Å and in all at 4.59 Å. The real crystal's pattern can be another.", "It isn't an altermagnet, since a translation takes one spin's atoms to the other's, which makes the two spins' bands the same at every k-point. None of the orders that were searched is one."]}}